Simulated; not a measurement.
{"formula": "Mg4NiPt3", "space_group": "I4/mmm", "property": "surface energy and work function", "of": {"face": "(0 0 1)", "terminations": ["NiPt, with 2 Mg at 1.49 Å beneath it as cut", "2 Mg, with 2 Pt at 1.52 Å beneath it as cut"]}, "method": {"name": "r²SCAN on a slab", "program": "dft", "known_error": "In our r²SCAN tests, work functions were 0.2 eV too low on average and up to 0.7 (37 faces of 16 crystals), and five elements' mean surface energies within 21% of measurement; compounds' are untested."}, "notes": ["The slab has no spin, so any moment that Ni would take up at the face is left out.", "The surface stress is rough: in our test on one face of a metal, it went from 0.8 to 1.9 N/m with the mesh and the thickness.", "The slab's two sides differ, so its energy and stress are their means, and any pair of numbers is in the order of the terminations.", "The slab is bare and stoichiometric. A learned potential (PET-OMat) chose its cut and starting positions, from which r²SCAN relaxed it, with its middle held. A reconstruction may have been missed, and no other thickness was tried.", "The values leave out spin–orbit coupling."], "values": {"mean_surface_energy_J_per_m2": 1.85, "work_function_eV": [4.51, 2.67], "mean_tensile_surface_stress_averaged_over_directions_N_per_m": 0.6, "outer_atoms_move_out_from_slab_middle_A": [{"Ni": -0.23, "Pt": -0.14}, {"Mg": -0.06}]}, "structure": {"cell": {"a": 4.475, "c": 12.03}, "sites": [["Mg", "8g", 0, 0.5, 0.1237], ["Ni", "2a", 0, 0, 0], ["Pt", "2b", 0, 0, 0.5], ["Pt", "4e", 0, 0, 0.2471]], "relaxed_in": "r²SCAN", "starting_structure": "a calculated one from the Alexandria database", "slab": {"atoms": 24, "thickness_A": 18.0, "surface_cell": {"a": 4.47, "b": 4.47, "gamma": 90.0}}}, "ground_state": {"method": "r²SCAN", "program": "dft", "energy_above_hull_meV_per_atom": 42, "magnetic_order": "none"}, "notes_on_the_results": {"notes": ["The cut breaks 20.0 Mg–Ni (2.69 Å), 20.0 Mg–Pt (2.69 Å), 10.0 Mg–Mg (2.98 Å), 5.0 Ni–Pt (2.97 Å) and 5.0 Pt–Pt (3.04 Å) bonds per nm², for the two new faces together.", "Another cut of this face gives 1.81 J/m².", "Another cut of this face gives 1.83 J/m²."]}, "run_times": {"this_property": ["The learned potential PET-OMat, first guess at the structure, which DFT may not use (8 atoms): 8 s on 4 vCPUs (AMD EPYC).", "The learned potential PET-OMat, screening and relaxations of candidate slabs, 3 runs (at most 112 atoms): from 48 s (1 face) to 4.0 min (14 faces) on 16 vCPUs, summing to 5.8 min.", "r²SCAN relaxation in a fixed cell, 6 runs (cell with vacuum): from 16 s (24 atoms, 81 k-points, 4 steps) to 3.5 min (48 atoms, 30 k-points, 7 steps) on 16 vCPUs, summing to 6.8 min.", "r²SCAN single point, 9 runs: from 21 s (24 atoms, 169 k-points, cell with vacuum) to 4.0 min (48 atoms, 56 k-points, cell with vacuum) on 16 vCPUs, summing to 12 min.", "r²SCAN single point, 2 runs (8 atoms): 39 s (1,859 k-points) and 61 s (1,664 k-points) on 4 vCPUs (AMD EPYC).", "Together these used 6.8 vCPU-hours.", "These runs were for 6 cuts of its faces together."]}}